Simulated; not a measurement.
{"material": "amorphous SiO₂/largely crystalline HfO₂ with an oxide layer of 75% Sr and 25% In", "family": "dipole layers between amorphous silica and largely crystalline hafnia", "design": {"dopant": "Sr", "codopant": "In", "share": 25}, "added_cations_1e14_per_cm2": {"In": 1.81, "Sr": 5.44}, "method": "Learned potentials made this structure. NEP89 quenched the two films, and PET-MAD relaxed them, and then, with every mass set to 25 u, melted the middle of the stack at 5000 K, held it at 3200 K for 4.5 ps, cooled it to 1400 K in 9 ps and then to 100 K, and relaxed it. r²SCAN at 500 eV (PAW, Γ point, dipole correction) then relaxed it for up to 12 steps, towards 0.12 eV/Å. Atoms tagged 0 stayed where the potentials put them, and those tagged 2 moved as one body. The undoped stacks' and crystalline oxides' values were calculated beforehand in the DFT code, with the same PAW files. A threshold shift is the vacuum step of a blank, which is the same stack with a layer of HfO₂, less this stack's.", "check_against_measurements": "This method missed its check: for six elements, differences between mean shifts were 0.32 V off, where 0.25 was allowed and predicting no change gives 0.44. That supports a large change's direction, and not its size. The other quantities are unchecked. No measured shift was compared for In. Measured with Sr alone, in other stacks: the most negative of five caps of unknown dose (Kirsch et al., Applied Physics Letters, 2008), whose shifts were 0.25 to 0.6 V in size (Sivasubramani et al., VLSI Symposium 2007).", "limits": "There is no silicon channel, gate metal or fixed charge, and the layer was put at the interface by hand. The potentials have no explicit long-range electrostatics. PET-MAD's energies favour large dipoles more than r²SCAN's do, so it probably exaggerates differences between layers. The slab's free faces can set its gap. The melt's height is fixed by an assumed volume for each oxide, which the added thickness mostly repeats.", "note": "This is one small glass. Its step scatters from glass to glass by 0.6 to 1.2 V, depending on the layer, so only the mean of many is a prediction. A state's shares are as the DFT code divides it among the atoms, and another division would give other shares.", "zero_of_the_shifts": "The blank only adds HfO₂ to HfO₂, which should shift nothing, yet its vacuum step lies 0.26 ± 0.05 V from that of the stack with no layer, for an unknown cause. So the zero of these shifts is unsure by about that much, and those from the blank were mostly more negative than the measured ones.", "threshold_shift_of_all_cells_V": {"mean": -1.067, "standard_error": 0.08, "cells": 127, "mean_from_the_stack_with_no_layer": -0.805}, "r2SCAN": {"vacuum_step_hafnia_less_silica_eV": -2.161, "slab_gap_eV": 2.022, "highest_filled_state_shares": {"O": 0.95, "Si": 0.04, "Hf": 0.0, "Sr": 0.01, "In": 0.0}, "lowest_empty_state_shares": {"O": 0.52, "Si": 0.02, "Hf": 0.08, "Sr": 0.03, "In": 0.35}, "threshold_shift_V": 0.866, "largest_force_left_eV_per_angstrom": 0.056, "dopants": {"In": {"effective_coordination_number": 3.93, "oxygen_bond_angstrom": 2.046, "share_of_its_oxygens_on_Si": 0.38, "share_of_its_oxygens_on_Hf": 0.62}, "Sr": {"effective_coordination_number": 4.72, "oxygen_bond_angstrom": 2.484, "share_of_its_oxygens_on_Si": 0.55, "share_of_its_oxygens_on_Hf": 0.45}}, "Si_O_Si_bridges": 42, "oxygens_on_one_Si": 12, "O_O_bonds": 0}, "structure_from_the_learned_potentials": {"cell_angstrom": [10.5, 10.5, 29.0], "elements": "O O Si O O O O Si O O O Si O O O Si O Si Si O O O O O O O Si O Si Si O O O Si O O Si O Si O Si O O O O Si O O Si O Si O O O O Si O O Si O O Si Si O O Si Si O Si Si O O O O Hf O O O O O O O O O Hf Hf O Hf Hf O O Hf O Hf O O O Hf O Hf Hf O O O O O O Hf Hf O O O Hf Hf O O Hf O Hf O O Hf O O O Hf O O O O Hf Hf O Hf O O O Hf O O O O Hf Hf O O Sr In O O O O Sr O Sr Sr Sr O In O Sr", "tags": "10001001100001100100101100100110101011111001100111110011100001001111001122121112221222121112211211212121222122111212121122221221111222112111212111111111111111111", "positions_angstrom": [[4.568, 0.177, 12.789], [10.329, 9.98, 5.422], [3.38, 1.358, 6.125], [6.757, 5.049, 8.318], [0.736, 9.444, 9.994], [6.169, 8.656, 5.621], [4.841, 9.188, 7.804], [0.81, 10.073, 11.6], [1.531, 6.105, 13.718], [3.032, 5.545, 5.196], [8.821, 7.913, 5.497], [7.364, 7.682, 6.165], [7.902, 3.769, 6.35], [9.108, 7.188, 9.615], [2.465, 2.66, 9.805], [0.332, 0.782, 6.24], [10.494, 8.426, 7.53], [3.875, 2.272, 9.144], [10.331, 9.633, 8.619], [9.469, 2.91, 8.346], [7.686, 1.593, 14.084], [4.723, 3.605, 8.946], [1.649, 4.346, 11.74], [4.463, 1.244, 10.325], [10.488, 4.592, 6.641], [1.016, 7.548, 5.231], [9.087, 3.145, 9.91], [3.54, 8.05, 5.859], [9.413, 3.357, 6.785], [4.687, 5.99, 11.937], [6.92, 8.397, 10.432], [0.295, 0.471, 7.843], [7.746, 4.198, 14.414], [10.304, 8.426, 5.9], [9.988, 0.381, 12.006], [1.853, 0.997, 5.804], [7.078, 7.822, 12.019], [5.513, 5.262, 10.763], [1.344, 3.632, 10.312], [2.843, 3.694, 14.711], [6.919, 2.814, 14.81], [9.912, 2.078, 5.918], [6.963, 6.157, 5.861], [7.974, 2.338, 10.663], [1.03, 4.759, 9.18], [3.625, 4.202, 5.962], [1.872, 6.428, 7.362], [8.222, 6.644, 12.008], [7.984, 8.27, 9.192], [1.038, 8.967, 12.769], [5.312, 5.103, 9.138], [7.5, 9.043, 12.926], [3.558, 1.579, 7.732], [3.666, 2.724, 5.273], [0.045, 2.725, 10.598], [3.67, 1.051, 11.812], [2.2, 0.446, 11.505], [4.324, 0.111, 5.658], [2.386, 6.914, 5.878], [5.187, 4.408, 6.33], [7.48, 7.823, 7.764], [9.324, 6.225, 10.875], [4.714, 9.126, 6.202], [2.556, 3.998, 7.186], [0.347, 6.5, 11.376], [4.044, 3.511, 13.662], [1.671, 5.933, 12.137], [5.321, 2.78, 14.379], [6.7, 4.818, 6.707], [1.29, 4.928, 7.598], [9.028, 4.705, 10.45], [8.759, 9.707, 9.069], [6.435, 5.645, 23.739], [1.185, 8.399, 21.979], [1.333, 3.035, 15.778], [1.177, 5.671, 21.787], [4.336, 9.848, 17.838], [1.28, 4.054, 18.274], [5.03, 1.976, 18.735], [4.689, 8.401, 21.967], [4.688, 0.426, 21.782], [6.436, 0.395, 23.735], [9.965, 9.748, 20.243], [2.933, 5.646, 23.733], [9.938, 9.519, 22.276], [8.183, 1.682, 23.372], [2.976, 4.496, 20.134], [8.184, 6.93, 23.369], [1.216, 0.173, 19.661], [10.388, 1.488, 18.911], [2.586, 2.049, 16.931], [4.685, 1.683, 23.366], [4.684, 3.149, 21.976], [3.147, 3.104, 18.6], [6.444, 4.468, 20.121], [9.935, 8.083, 23.804], [1.259, 6.863, 17.667], [8.375, 0.274, 19.549], [6.433, 8.086, 23.791], [4.659, 5.958, 19.548], [4.685, 6.936, 23.36], [8.59, 9.616, 17.943], [6.433, 2.836, 23.8], [7.98, 2.169, 19.005], [1.181, 3.146, 21.976], [9.932, 5.642, 23.739], [8.191, 8.396, 21.979], [10.053, 8.155, 17.537], [9.93, 4.265, 22.269], [9.932, 2.834, 23.797], [6.501, 7.019, 19.621], [9.844, 6.943, 19.367], [8.125, 5.94, 19.741], [2.932, 4.267, 22.269], [9.9, 4.454, 20.107], [2.938, 8.085, 23.79], [2.914, 8.234, 17.864], [9.938, 0.393, 23.748], [9.776, 3.303, 18.462], [8.106, 4.651, 18.114], [2.932, 2.835, 23.796], [2.938, 9.518, 22.265], [8.19, 0.42, 21.791], [4.686, 5.67, 21.784], [2.94, 8.635, 15.829], [1.183, 1.682, 23.368], [2.939, 0.394, 23.733], [4.515, 4.964, 13.16], [2.758, 1.55, 19.758], [6.472, 10.043, 19.946], [6.425, 3.337, 18.337], [6.435, 4.267, 22.27], [8.181, 3.142, 21.976], [1.182, 6.932, 23.368], [1.153, 9.453, 18.084], [6.841, 2.84, 16.438], [8.182, 5.67, 21.787], [1.208, 5.824, 19.49], [4.674, 4.44, 18.125], [2.842, 6.974, 19.692], [1.18, 0.424, 21.787], [0.59, 1.712, 14.673], [6.442, 9.518, 22.265], [4.535, 0.263, 19.618], [5.588, 7.256, 12.391], [3.135, 6.523, 11.564], [9.605, 2.662, 12.884], [1.54, 7.971, 14.515], [2.953, 9.556, 20.126], [4.357, 6.234, 8.642], [8.382, 7.016, 16.876], [4.532, 7.06, 17.842], [6.815, 0.481, 11.544], [3.552, 2.551, 12.46], [3.308, 8.162, 9.144], [3.761, 0.382, 15.375], [9.282, 10.064, 14.194], [9.994, 3.787, 16.436], [8.464, 5.194, 16.032], [10.363, 8.43, 15.608], [6.447, 8.427, 17.67]]}, "structure_after_r2SCAN": {"cell_angstrom": [10.5, 10.5, 29.0], "elements": "O O Si O O O O Si O O O Si O O O Si O Si Si O O O O O O O Si O Si Si O O O Si O O Si O Si O Si O O O O Si O O Si O Si O O O O Si O O Si O O Si Si O O Si Si O Si Si O O O O Hf O O O O O O O O O Hf Hf O Hf Hf O O Hf O Hf O O O Hf O Hf Hf O O O O O O Hf Hf O O O Hf Hf O O Hf O Hf O O Hf O O O Hf O O O O Hf Hf O Hf O O O Hf O O O O Hf Hf O O Sr In O O O O Sr O Sr Sr Sr O In O Sr", "tags": "10001001100001100100101100100110101011111001100111110011100001001111001122121112221222121112211211212121222122111212121122221221111222112111212111111111111111111", "positions_angstrom": [[4.669, 0.044, 12.645], [10.329, 9.98, 5.422], [3.38, 1.358, 6.125], [6.757, 5.049, 8.318], [0.816, 9.37, 9.917], [6.169, 8.656, 5.621], [4.841, 9.188, 7.804], [0.931, 9.959, 11.511], [1.548, 5.899, 13.663], [3.032, 5.545, 5.196], [8.821, 7.913, 5.497], [7.364, 7.682, 6.165], [7.902, 3.769, 6.35], [9.124, 7.115, 9.6], [2.498, 2.584, 9.786], [0.332, 0.782, 6.24], [10.494, 8.426, 7.53], [3.919, 2.249, 9.127], [10.331, 9.633, 8.619], [9.469, 2.91, 8.346], [7.828, 1.326, 13.761], [4.723, 3.605, 8.946], [1.676, 4.217, 11.696], [4.546, 1.184, 10.234], [10.488, 4.592, 6.641], [1.016, 7.548, 5.231], [9.097, 3.102, 9.906], [3.54, 8.05, 5.859], [9.413, 3.357, 6.785], [4.733, 5.93, 11.922], [6.977, 8.333, 10.474], [0.295, 0.471, 7.843], [7.987, 3.916, 14.186], [10.304, 8.426, 5.9], [10.072, 0.199, 11.913], [1.853, 0.997, 5.804], [7.117, 7.743, 12.054], [5.567, 5.278, 10.719], [1.364, 3.547, 10.254], [3.029, 3.521, 14.624], [7.123, 2.545, 14.528], [9.912, 2.078, 5.918], [6.963, 6.157, 5.861], [8.001, 2.276, 10.647], [1.045, 4.717, 9.173], [3.625, 4.202, 5.962], [1.872, 6.428, 7.362], [8.284, 6.593, 12.02], [8.01, 8.213, 9.201], [1.212, 8.823, 12.635], [5.309, 5.104, 9.111], [7.512, 8.928, 13.024], [3.558, 1.579, 7.732], [3.666, 2.724, 5.273], [0.069, 2.633, 10.526], [3.768, 0.957, 11.703], [2.286, 0.373, 11.42], [4.324, 0.111, 5.658], [2.386, 6.914, 5.878], [5.187, 4.408, 6.33], [7.48, 7.823, 7.764], [9.358, 6.16, 10.868], [4.714, 9.126, 6.202], [2.556, 3.998, 7.186], [0.394, 6.41, 11.334], [4.21, 3.378, 13.55], [1.702, 5.795, 12.084], [5.524, 2.633, 14.17], [6.7, 4.818, 6.707], [1.29, 4.928, 7.598], [9.056, 4.643, 10.467], [8.778, 9.664, 9.118], [6.841, 5.074, 23.388], [1.591, 7.828, 21.627], [1.67, 2.555, 15.613], [1.582, 5.1, 21.436], [4.784, 9.315, 17.519], [1.666, 3.476, 17.865], [5.429, 1.437, 18.412], [5.094, 7.83, 21.616], [5.093, -0.146, 21.431], [6.841, -0.176, 23.383], [10.369, 9.187, 19.876], [3.338, 5.075, 23.382], [10.343, 8.948, 21.925], [8.589, 1.111, 23.02], [3.347, 3.935, 19.784], [8.59, 6.36, 23.018], [1.616, -0.327, 19.325], [10.763, 0.945, 18.565], [3.042, 1.5, 16.588], [5.091, 1.112, 23.014], [5.089, 2.578, 21.625], [3.56, 2.55, 18.255], [6.835, 3.946, 19.801], [10.34, 7.512, 23.452], [1.631, 6.377, 17.366], [8.766, -0.245, 19.231], [6.838, 7.515, 23.439], [5.051, 5.426, 19.211], [5.09, 6.364, 23.009], [8.929, 9.157, 17.612], [6.838, 2.265, 23.449], [8.356, 1.64, 18.678], [1.586, 2.575, 21.624], [10.338, 5.07, 23.388], [8.596, 7.824, 21.627], [10.44, 7.721, 17.337], [10.336, 3.694, 21.918], [10.337, 2.263, 23.445], [6.888, 6.494, 19.288], [10.278, 6.41, 19.142], [8.523, 5.438, 19.395], [3.337, 3.696, 21.918], [10.31, 3.895, 19.761], [3.344, 7.514, 23.439], [3.319, 7.729, 17.57], [10.344, -0.178, 23.397], [10.113, 2.757, 18.144], [8.469, 4.123, 17.814], [3.338, 2.264, 23.445], [3.344, 8.947, 21.914], [8.596, -0.151, 21.44], [5.092, 5.1, 21.432], [3.318, 8.223, 15.571], [1.589, 1.111, 23.017], [3.345, -0.177, 23.381], [4.628, 4.865, 13.115], [3.171, 1.012, 19.434], [6.875, 9.498, 19.626], [6.798, 2.819, 18.041], [6.84, 3.696, 21.919], [8.587, 2.571, 21.625], [1.587, 6.362, 23.016], [1.577, 8.977, 17.754], [7.14, 2.379, 16.139], [8.588, 5.099, 21.436], [1.605, 5.274, 19.136], [5.061, 3.916, 17.801], [3.232, 6.417, 19.378], [1.586, -0.147, 21.436], [0.87, 1.303, 14.457], [6.847, 8.947, 21.914], [4.946, -0.278, 19.282], [5.623, 7.187, 12.43], [3.171, 6.415, 11.559], [9.847, 2.451, 12.819], [1.789, 7.794, 14.334], [3.354, 9.005, 19.762], [4.333, 6.211, 8.611], [8.798, 6.511, 16.779], [4.92, 6.538, 17.521], [6.967, 0.367, 11.472], [3.682, 2.459, 12.339], [3.28, 8.147, 9.093], [4.312, -0.094, 15.111], [9.504, 9.847, 14.11], [10.278, 3.275, 16.136], [8.861, 4.779, 15.788], [10.599, 8.119, 15.432], [6.832, 7.905, 17.29]]}, "run_times": ["melt and quench of 2 cells with the learned potential PET-MAD, 64 runs (161 atoms): 3,834 to 8,552 s each on 4 vCPUs (AMD EPYC).", "r²SCAN relaxation, 128 runs (161 atoms): 103 to 1,333 s each on 16 vCPUs (AMD EPYC, Intel Xeon).", "HSE06 single point, 4 runs (161 atoms): 414 to 574 s each on 16 vCPUs (AMD EPYC)."]}